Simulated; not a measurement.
{"formula": "SrOsF6", "space_group": "P-1", "property": "refractive index and optical absorption", "method": {"name": "r²SCAN by independent particles, moved to HSE06's gap, without excitons, local fields, phonons or spin–orbit coupling", "program": "dft", "known_error": "We have no test on magnets, and in our tests on 54 other crystals with direct gaps over 1.2 eV, it missed the refractive index measured below the gap by 3% on average."}, "notes": ["Spin–orbit coupling, which is left out, may change the gap and this spectrum.", "The onsets share the error of HSE06's gap. In our one test on a magnet of a 4d or 5d metal HSE06's gap was about 2 eV wider than the measured one, and in 44 magnetic insulators of 3d metals it missed by 0.7 eV on average.", "The remaining notes are on the crystal's structure and ground state.", "The magnetic orders were compared without spin–orbit coupling, which is strong on Os, and can change which is lowest.", "r²SCAN can choose the wrong magnetic order, or give one to a crystal that really has none."], "caution": "Some of these results are doubtful; see the notes after them.", "structure": {"cell": {"a": 4.629, "b": 4.658, "c": 4.949, "alpha": 96.63, "beta": 97.39, "gamma": 98.04}, "sites": [["Sr", "1a", 0, 0, 0], ["Os", "1h", 0.5, 0.5, 0.5], ["F", "2i", 0.1579, 0.2622, 0.5744], ["F", "2i", 0.2529, 0.5534, 0.16], ["F", "2i", 0.4449, 0.8445, 0.7488]], "relaxed_in": "r²SCAN", "starting_structure": "a calculated one, made by putting other elements into a structure from the Materials Project or the Crystallography Open Database and relaxing it with the learned potential PET-OMat"}, "values": {"refractive_index_at_long_wavelengths": 1.64, "electronic_permittivity": 2.69, "refractive_index_at_589_nm": 1.66, "refractive_index_at_589_nm_by_polarisation": {"at 30° from b": 1.63, "at 24° from c": 1.65, "at 51° from a": 1.7}, "birefringence_at_long_wavelengths": 0.066, "birefringence_at_589_nm": 0.07, "abbe_number": null, "onset_of_direct_absorption_at_1_per_μm_eV": 3.77, "onset_above_band_gap_eV": 1.35, "onset_of_direct_absorption_at_10_per_μm_eV": 6.56, "direct_absorption_at_589_nm_per_μm": 0, "efficiency_of_an_ideal_solar_cell_0.5_μm_thick_by_direct_absorption_percent": 1.5}, "ground_state": {"method": "r²SCAN", "program": "dft", "energy_above_hull_meV_per_atom": 0, "magnetic_order": "antiferromagnetic", "kind_of_order_is_decided_in_this_method": false}, "notes_on_the_results": {"notes": ["Every transition is moved up by 1.57 eV, which makes the least direct gap 2.43 eV, as in HSE06. That is also its band gap, to within 0.02 eV.", "The transition across r²SCAN's least direct gap is forbidden or nearly so: its Kane energy 2|p|²/m is under 0.01 eV. No transition at that point up to 3.0 eV higher has a mean Kane energy of 1 eV.", "Direct absorption that is under 1 per μm, but can still matter in a thick piece, begins at the least direct gap of 2.43 eV.", "Some polarisation reaches 1 per μm at 3.08 eV, but from 3.21 to 3.75 eV none does, and only at 3.81 eV do they all. The first polarisation lies at 35° from b and the last at 47° from b, 77° apart. In between, the strongest absorption falls back to 0.00 per μm, at 3.38 eV.", "Up to 9 eV, the mean ε₂, smoothed by 0.1 eV, has peaks of 0.15 at 3.8 eV, 1.4 at 6.7 eV and 1.9 at 7.5 eV.", "The mean index rises by 0.0134 from 656 to 486 nm, for an Abbe number of 49.3, which doesn't count, since the crystal absorbs at or near those wavelengths.", "Sunlight (AM1.5G) offers 7.3 mA/cm² above the band gap of 2.42 eV, of which a film 500 nm thick on a mirror, with no reflection at its front, absorbs 0.8. With only the radiative loss of a perfect absorber with that gap, a film's efficiency would be 1.5%. That is as uncertain as the absorption near the edge.", "The shift exceeds the gap that it corrects, so the strength of the absorption near the edge is uncertain. Where that absorption is strong, the index is uncertain too, even at long wavelengths. In a magnet one shift for all transitions is crude, and those within an ion's own shell, which colour many such crystals, are missing. If p, d or f levels of Os form a band edge, spin–orbit coupling mixes them, which can brighten a weak or forbidden transition, though not one that parity forbids, and can shrink the spread between polarisations.", "A weaker band lies below the main absorption, and the onset at 1 per μm may be either's.", "The remaining notes are on the crystal's structure and ground state.", "The crystal's relaxation began in space group R-3 with 8 atoms in the primitive cell, and didn't keep that symmetry.", "The magnetic order is undecided, since the lowest states are too close to rank with confidence.", "The gap depends on the order: in r²SCAN and on the same k-points, another state, with a net moment of 2.0 μB per formula unit, has a gap that is 0.17 eV narrower.", "Without a U, the gap in r²SCAN of a compound with moments on an open d shell can be several times too narrow.", "By the formula's charges, its Os has four 5d electrons, and in an octahedron spin–orbit coupling usually leaves such an ion with no moment (J = 0). So the real crystal may well have no moments on Os, and no order of them. In our tests K₂OsBr₆ and Ba₂YIrO₆ kept their moments even with the coupling, though both are really non-magnetic (Warzanowski et al., doi:10.1103/PhysRevB.108.125120, 2023; and Hammerath et al., arXiv:1707.06027, 2017)."]}, "run_times": {"this_property": ["HSE06 single point with band energies (16 atoms, 36 k-points, bands at 8 k-points, spin-polarised): 43 s on 16 vCPUs (Intel Xeon).", "r²SCAN single point with independent-particle optics (16 atoms, 210 k-points, 105-point k-mesh for the optics, 134 bands, k·p interpolation between the k-points, spin-polarised): 48 s on 16 vCPUs (Intel Xeon).", "r²SCAN single point with independent-particle optics (16 atoms, 210 k-points, 1 k-point for the optics, 41 empty bands, spin-polarised): 87 s on 16 vCPUs (Intel Xeon).", "Together these used 47 vCPU-minutes."]}}